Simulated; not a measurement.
{"formula": "K2PdF4", "space_group": "C2/m", "property": "spin–orbit splittings at the band edges", "method": {"name": "r²SCAN with spin–orbit coupling", "program": "dft", "known_error": "In our tests on 11 semiconductors with no atom heavier than tellurium, r²SCAN's split-off energies were typically 5% under the measured ones (in Carrier and Wei, arXiv:cond-mat/0403409), while its gaps are usually too narrow, and its spin splittings have had only one test against measurement (Sakano et al., arXiv:1205.3005)."}, "notes": ["The bands, and so the gap, were made self-consistent with spin–orbit coupling, with no atom moved.", "The crystal has an inversion, which with time reversal keeps every level twofold, so no band's spins are split.", "Coordinates of k are in the reciprocal axes of the conventional cell.", "The remaining notes are on the crystal's structure and ground state.", "In our tests on compounds of Rh, Ir, Pd, Pt or Au with oxygen or a halogen, the gap in r²SCAN was typically 30 to 50% narrower than HSE06's, which may itself be too wide."], "values": {"r²SCAN_gap_without_the_coupling_eV": 2.5, "r²SCAN_gap_with_the_coupling_eV": 2.38, "valence_top_at": "near k = (0.51, 0.51, −0.49)", "conduction_bottom_at": "near k = (0, 0.5, 0)", "valence_spin_splitting_meV": 0, "valence_spin_splitting_coefficient_α_eV_Å": 0, "conduction_spin_splitting_meV": 0, "conduction_spin_splitting_coefficient_α_eV_Å": 0}, "structure": {"cell": {"a": 9.47, "b": 5.909, "c": 4.292, "beta": 91.38}, "sites": [["K", "4i", 0.3484, 0, 0.2787], ["Pd", "2a", 0, 0, 0], ["F", "8j", 0.1078, 0.2394, 0.2209]], "relaxed_in": "r²SCAN", "starting_structure": "a calculated one from the Materials Project"}, "ground_state": {"method": "r²SCAN", "program": "dft", "energy_above_hull_meV_per_atom": 0, "magnetic_order": "none"}, "notes_on_the_results": {"notes": ["Without the coupling, the valence edge at the zone-boundary point k = (0.5, 0.5, −0.5) has three levels within 107 meV. With it, the second pair of levels there lies 91 meV lower than the first, and the third 330 meV lower. The closest fit to one threefold level has a split-off energy of 274 meV. That doesn't count as a value, since without the coupling another level lies only 61 meV beyond them, and may be among those pairs.", "Without the coupling, the conduction edge isn't a threefold level that lies clear of the other bands, so it gets no split-off energy."]}, "run_times": {"this_property": ["r²SCAN+SOC single point with band energies (7 atoms, 80 k-points, with a search for the band edges over many further k-points): 7 s on 16 vCPUs (AMD EPYC)."]}}